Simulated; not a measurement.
{"formula": "C10H8N2O", "space_group": "P-1", "property": "effective masses", "method": {"name": "r²SCAN+rVV10 without spin–orbit coupling or phonons, as the bare bands' conductivity masses, averaged over each edge's carriers at 300 K", "program": "The DFT code and BoltzTraP2 26.3.1"}, "notes": ["A carrier's mass is the harmonic mean over directions.", "The distance to the next band is the least at one k-point, among the states within 0.1 eV of the edge.", "A density-of-states mass gives the effective density of states at 300 K, and can lie under the conductivity mass where a band isn't parabolic.", "Values are capped at 50 mₑ. A heavier mass is only rough, and the interpolation's noise can make it far too light.", "Coordinates of k are in the reciprocal axes of the conventional cell.", "The remaining notes are on the crystal's structure and ground state.", "In a crystal of molecules, the gap in r²SCAN+rVV10 was typically 35 to 45% narrower than by G₀W₀ in our tests."], "values": {"electron_mass_mₑ": 14, "electron_masses_by_direction_mₑ": {"at 13° from c": 7.8, "at 15° from [1−10]": 14, "at 17° from [110]": "over 50"}, "electron_density_of_states_mass_mₑ": 11, "effective_density_of_conduction_states_at_300_K_per_cm3": 9e+20, "conduction_bottom_at": "zone-boundary point k = (0.5, 0, 0)", "distance_to_the_next_conduction_band_eV": 0.18, "hole_mass_mₑ": 6.8, "hole_masses_by_direction_mₑ": {"at 12° from the normal to the bc plane": 3.8, "at 15° from b": 8.2, "at 14° from the normal to the ab plane": 18}, "hole_density_of_states_mass_mₑ": 5.8, "effective_density_of_valence_states_at_300_K_per_cm3": 3.5e+20, "valence_top_at": "zone-boundary point k = (0, 0.5, 0.5)", "distance_to_the_next_valence_band_eV": 0.23}, "structure": {"cell": {"a": 6.938, "b": 7.748, "c": 8.792, "alpha": 72.72, "beta": 74.33, "gamma": 68.39}, "sites": [["C", "2i", 0.1315, 0.3765, 0.1852], ["C", "2i", 0.1807, 0.1916, 0.1443], ["C", "2i", 0.2223, 0.16, -0.0067], ["C", "2i", 0.2292, 0.8666, 0.2619], ["C", "2i", 0.234, 0.7292, 0.4192], ["C", "2i", 0.2655, 0.9742, 0.9714], ["C", "2i", 0.2703, 0.8273, 0.114], ["C", "2i", 0.2999, 0.0826, 0.676], ["C", "2i", 0.3041, 0.9363, 0.8171], ["C", "2i", 0.3405, 0.7506, 0.8021], ["H", "2i", 0.0349, 0.5749, 0.7592], ["H", "2i", 0.087, 0.7764, 0.5024], ["H", "2i", 0.1627, 0.4809, 0.0755], ["H", "2i", 0.2246, 0.3617, 0.2732], ["H", "2i", 0.2261, 0.2786, 0.8907], ["H", "2i", 0.2563, 0.5877, 0.4059], ["H", "2i", 0.314, 0.6801, 0.1078], ["H", "2i", 0.3638, 0.7227, 0.4712], ["O", "2i", 0.1796, 0.048, 0.2772], ["N", "2i", 0.2945, 0.2067, 0.5622], ["N", "2i", 0.3681, 0.5952, 0.7963]], "relaxed_in": "r²SCAN+rVV10", "starting_structure": "a measured one from the Crystallography Open Database"}, "ground_state": {"method": "r²SCAN+rVV10", "program": "dft", "energy_above_hull_meV_per_atom": 287, "magnetic_order": "none"}, "notes_on_the_results": {"notes": ["Electrons, whose edge lies at the zone-boundary point k = (0.5, 0, 0): 7.75 mₑ at 13° from c, 13.6 at 15° from [1−10] and 66 at 17° from [110], with a harmonic mean of 13.8. Their density-of-states mass, with all bands and valleys, is 10.9 mₑ. At the edge's own wavevector, the next band lies 0.41 eV higher. Among the states within 0.1 eV of the edge, that vertical distance falls to about 0.18 eV.", "The remaining notes are on the crystal's structure and ground state.", "Its volume ends 8% smaller than in the measured structure from which it began. The calculation leaves out thermal and zero-point expansion."], "on_the_method": {"known_error": "We have no test on crystals of molecules or on bands as narrow as its electrons' and holes', whose masses depend strongly on the functional, and whose real carriers often hop as small polarons."}}, "run_times": {"this_property": ["r²SCAN+rVV10 single point with band energies, 4 runs (42 atoms, 36 k-points): from 14 s (bands at 74 k-points) to 25 s (bands at 320 k-points) on 16 vCPUs (AMD EPYC), summing to 84 s.", "BoltzTraP2, band interpolation and Boltzmann transport (42 atoms, 4 bands, 328 irreducible k-points): 2 s on 4 vCPUs (Intel Xeon).", "Together these used 23 vCPU-minutes."]}}